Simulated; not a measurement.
{"formula": "NaLiCO3", "space_group": "P-6", "property": "lattice thermal conductivity", "of": {"temperature_K": 300}, "method": {"name": "harmonic phonons by finite displacements in r²SCAN", "program": "Our DFT code for the forces and phonopy 4.13 for the interpolation, with our own scripts for the force constants and sums", "known_error": "In our tests of r²SCAN, 11 of 136 crystals with a measured structure had an imaginary mode, and in 7 crystals whose lowest mode was at 20i to 73i cm⁻¹, VASP's lay within 9 cm⁻¹ of it."}, "notes": ["The remaining notes are on the crystal's structure and ground state.", "The gap in r²SCAN is typically 20 to 30% too narrow, by our tests."], "caution": "Some of these results are doubtful; see the notes after them.", "structure": {"cell": {"a": 14.302, "c": 3.28}, "sites": [["Na", "3j", 0.077, 0.2175, 0], ["Na", "3j", 0.1077, 0.5358, 0], ["Na", "3j", 0.4526, 0.2127, 0], ["Li", "3k", 0.2093, 0.7685, 0.5], ["Li", "3k", 0.2275, 0.1413, 0.5], ["Li", "3k", 0.5126, 0.414, 0.5], ["C", "1b", 0, 0, 0.5], ["C", "1d", "1/3", "2/3", 0.5], ["C", "1f", "2/3", "1/3", 0.5], ["C", "3j", 0.0151, 0.6804, 0], ["C", "3k", 0.3421, 0.0119, 0.5], ["O", "3j", 0.1165, 0.7107, 0], ["O", "3j", 0.2493, 0.233, 0], ["O", "3j", 0.4213, 0.3659, 0], ["O", "3k", 0.0813, 0.3376, 0.5], ["O", "3k", 0.0938, 0.0081, 0.5], ["O", "3k", 0.2403, 0.5799, 0.5], ["O", "3k", 0.3351, 0.0983, 0.5], ["O", "3k", 0.4355, 0.019, 0.5], ["O", "3k", 0.5722, 0.3232, 0.5]], "relaxed_in": "r²SCAN", "starting_structure": "a calculated one from the Materials Project"}, "values": {"conductivity_W_per_m_K": null}, "ground_state": {"method": "r²SCAN", "program": "our DFT code", "energy_above_hull_meV_per_atom": 0, "magnetic_order": "none"}, "notes_on_the_results": {"notes": ["No conductivity was calculated, since the Boltzmann equation needs every phonon to be real.", "There are imaginary modes at 2 of the 4 wavevectors that were calculated. The lowest calculated mode is 43i cm⁻¹ at M. It has 65% of its kinetic energy on O and 26% on Na, and moves the atoms mostly along c. O moves furthest. So the crystal would distort at 0 K, unless zero-point motion prevents it. Heat can make such a structure stable, which harmonic phonons can't show."]}, "run_times": {"this_property": ["Our DFT code, r²SCAN single point, 300 runs: from 9 s (54 atoms, 32 k-points) to 86 s (108 atoms, 16 k-points) on 16 vCPUs, summing to 3.4 h.", "Our DFT code, r²SCAN DFPT permittivity and Born charges with their ground state (54 atoms, 28 k-points, further k-points of its own for the field's response): 20 s on 16 vCPUs (AMD EPYC).", "phonopy, phonon spectrum and thermal properties from given force constants (54 atoms): 21 s on 4 vCPUs (AMD EPYC).", "phonopy, phonon density of states from given force constants (54 atoms): 7 s on 4 vCPUs (AMD EPYC).", "Together these used 54 vCPU-hours."]}}